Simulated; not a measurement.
{"formula": "Hf8CoAu2", "space_group": "C2/m", "property": "altermagnetism and spin splitting", "method": {"name": "r²SCAN", "program": "dft", "known_error": "Its classing of a given order agreed with a second analysis for all 137 antiferromagnets in our tests, so it is as sure as the calculated order and structure."}, "notes": ["The values leave out spin–orbit coupling.", "The remaining notes are on the crystal's structure and ground state.", "r²SCAN puts the magnetic metals Cr, Fe and Co too low in energy beside many of their compounds, so one that has been made can seem unstable, most of all where that element is among its competing phases.", "r²SCAN can give a metal moments that are too large, or that the real one lacks, and can choose the wrong order."], "values": {"is_altermagnet": false, "largest_spin_moment_within_a_sphere_μB": 1.64}, "structure": {"cell": {"a": 15.818, "b": 4.684, "c": 6.007, "beta": 94.58}, "sites": [["Hf", "4i", 0.088, 0, 0.43], ["Hf", "4i", 0.1669, 0, 0.9024], ["Hf", "4i", 0.293, 0, 0.4073], ["Hf", "4i", 0.4687, 0, 0.2535], ["Co", "2a", 0, 0, 0], ["Au", "4i", 0.3431, 0, 0.8601]], "relaxed_in": "r²SCAN", "starting_structure": "a calculated one from the Alexandria database"}, "ground_state": {"method": "r²SCAN", "program": "dft", "energy_above_hull_meV_per_atom": 69, "magnetic_order": "antiferromagnetic"}, "notes_on_the_results": {"notes": ["In the calculated order, spins are parallel out to 7.62 Å, and opposed in all of the Co–Co pairs at 8.25 Å and in none at 9.37 Å. The real crystal's pattern can be another.", "It isn't an altermagnet, since a translation takes one spin's atoms to the other's, which makes the two spins' bands the same at every k-point. None of the orders that were searched is one."]}}